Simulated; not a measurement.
{"formula": "CaIr2As2", "space_group": "P3_221", "property": "relaxed structure and formation energy", "method": {"name": "r²SCAN", "program": "our DFT code", "known_error": "On compounds other than oxides and halides in our tests, it missed measured formation enthalpies by 0.06 eV per atom and volumes by 1.6% on average. Its competing phases and elements may have used any of our builds. Put on one zero, their energies agreed within 0.13 meV per atom in nine of ten, but about one magnetic run in fifty ended in another state."}, "notes": ["A learned potential took the relaxation's first steps, and DFT finished it. No distortion of lower symmetry was looked for, except any that an order of spins or orbitals brings, so the crystal may be unstable against one.", "The values with spin–orbit coupling rest on a further run, with no atom moved. All the others leave it out. In our tests on six compounds, our DFT code and VASP differed by 0.01 eV per atom on average in the coupling's effect on the formation energy.", "The hull is built from a list of measured and predicted phases of these elements, in the same method. Most of those were relaxed by a learned potential and then loosely by DFT, which in a few left the potential's cell as it was.", "In our tests the cohesive energies of 22 transition metals missed by 0.4 eV per atom on average, and a compound carries its elements' errors in proportion.", "A label such as Ir1 counts that element's sites, in the structure's order.", "The formation energy is relative to fcc Ca, fcc Ir and black As (not its usual form)."], "caution": "Some of these results are doubtful; see the notes after them.", "values": {"formation_energy_eV_per_atom": -0.672, "energy_above_hull_meV_per_atom": 58, "cohesive_energy_eV_per_atom": 5.09, "band_gap_eV": 0.39, "gap_is_direct": false, "least_direct_gap_eV": 0.44, "density_g_per_cm3": 9.59, "volume_Å3_per_atom": 19.9, "magnetic_order": "none", "formation_energy_with_spin_orbit_eV_per_atom": -0.649, "band_gap_with_spin_orbit_eV": 0.3, "least_direct_gap_with_spin_orbit_eV": 0.32, "dimensions_of_bonding": 3, "is_polar": false, "nearest_neighbours_Å": {"Ir–As": 2.33, "Ca–As": 3.07}, "neighbours": {"Ca": "6 As (2 at 3.07, 2 at 3.11 and 2 at 3.31 Å) and 1 Ir at 3.24 Å", "Ir1": "4 As (2 at 2.44 and 2 at 2.45 Å) and 2 Ir at 2.90 Å [IrAs₄, with angles of 84, 114, 125 and 129°]", "Ir2": "4 As (2 at 2.33 and 2 at 2.39 Å) [IrAs₄, with angles of 87, 92, 115 and 126°]", "As": "4 Ir at 2.33 to 2.45 Å and 3 Ca (1 at 3.07, 1 at 3.11 and 1 at 3.31 Å)"}, "lowest_mixture_of_other_formulas": [{"formula": "Ca4Ir8As7", "space_group": "P2_1/m", "share_of_atoms": 0.871, "formation_energy_eV_per_atom": -0.728, "structure_is_from": "the Materials Project"}, {"formula": "IrAs2", "space_group": "P2_1/c", "share_of_atoms": 0.1, "formation_energy_eV_per_atom": -0.555, "structure_is_from": "the Materials Project"}, {"formula": "Ca4As3", "space_group": "Pbam", "share_of_atoms": 0.029, "formation_energy_eV_per_atom": -1.372, "structure_is_from": "the Materials Project"}], "energy_above_that_mixture_meV_per_atom": 58}, "structure": {"cell": {"a": 6.856, "c": 7.332}, "sites": [["Ca", "3a", 0.3951, 0, "2/3"], ["Ir", "3a", 0.8683, 0, "2/3"], ["Ir", "3b", 0.4773, 0, "1/6"], ["As", "6c", 0.1088, 0.7682, 0.0447]], "relaxed_in": "r²SCAN", "before_relaxation": {"source": "a guess, made by putting other elements into another crystal's structure, and relaxing or resizing it with learned potentials", "space_group": "P3_221", "cell": {"a": 6.844, "c": 7.373}, "sites": [["Ca", "3a", 0.3942, 0, "2/3"], ["Ir", "3a", 0.8652, 0, "2/3"], ["Ir", "3b", 0.4737, 0, "1/6"], ["As", "6c", 0.1035, 0.7654, 0.0438]]}}, "notes_on_the_results": {"notes": ["With a gap as narrow as this crystal's, r²SCAN can put the wrong valley lowest, as it does in Ge.", "Through its 6 As, Ca shares edges with 2 Ca and 8 Ir, and corners with 8 Ca (Ca–As–Ca 91 to 144°) and 8 Ir. Through its 4 As, Ir1 shares edges with 4 Ca and 4 Ir, and corners with 4 Ca and 4 Ir (Ir–As–Ir 128 to 143°). Through its 4 As, Ir2 shares edges with 4 Ca and 2 Ir, and corners with 4 Ca and 8 Ir (Ir–As–Ir 127 to 143°).", "Learned potentials relaxed some other structures of this formula and put them higher, and DFT didn't calculate them, so one may still be lower. The nearest is in space group I4/mmm, and is estimated to lie about 30 meV per atom higher.", "The relaxed crystal is itself among the listed phases, one built by analogy with a form of CaIr₂P₂.", "No moments survive from a start with parallel spins.", "The band gap is indirect, from a point near k = (0.26, 0, 0.07) to Γ. At their nearest, the two edges' k-points lie 0.28 Å⁻¹ apart. The least direct gap lies at a point near k = (0.22, 0, 0.11). Here k is in the reciprocal axes of the conventional cell.", "Spin–orbit coupling changes the gap by at most a third, and on average narrows the direct gaps by under a third of the least one, so the bands are taken not to be inverted by it.", "In r²SCAN, a gap as narrow as this crystal's is often half the real one, or less."]}, "run_times": {"relaxation_and_ground_state": ["The learned potential PET-MAD, first guess at the structure, which DFT may not use (15 atoms): 14 s on 4 vCPUs (AMD EPYC).", "Our DFT code, r²SCAN single point, 3 runs (15 atoms): from 24 s (4×4×4 k-mesh) to 42 s (144 k-points) on 4 vCPUs (Intel Xeon), summing to 1.7 min.", "Our DFT code, r²SCAN relaxation (15 atoms, 100 k-points, 5 steps): 23 s on 16 vCPUs (Intel Xeon).", "Our DFT code, r²SCAN single point with band energies (15 atoms, 5×5×5 k-mesh, bands at 75 k-points): 28 s on 16 vCPUs (Intel Xeon).", "Our DFT code, r²SCAN single point with band energies, 2 runs (15 atoms, 5×5×5 k-mesh): 51 s (bands at 11 k-points) and 70 s (bands at 27 k-points) on 4 vCPUs (Intel Xeon).", "Our DFT code, r²SCAN+SOC single point with band energies, 2 runs (15 atoms, 4×4×4 k-mesh): 29 s (bands at 10 k-points) and 41 s (with a search for the band edges over many further k-points) on 16 vCPUs (Intel Xeon).", "Together these used 48 vCPU-minutes."]}}